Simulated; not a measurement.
{"material": "PtTe on 4H-SiC(000-1)", "family": "contacts to silicon carbide", "design": {"semiconductor": "4H-SiC", "face": "(000-1)", "contact": "PtTe"}, "name": "PtTe on 4H-SiC(000-1)", "semiconductor": "4H-SiC", "semiconductor_face": "(000-1)", "contact": "PtTe", "contact_structure": "relaxed from COD 8104022", "contact_space_group": "R-3m", "spin": "none, so any magnetic order is left out", "terminating_element": null, "segregated_element": null, "method": "Periodic cells of alternating semiconductor and contact, each with two interfaces and its own orientation of the contact, which takes the strain. The learned potential PET-MAD chose each cell's endings and arrangement. Our DFT code then relaxed all but the semiconductor's middle in r²SCAN (PAW, 480 eV). A barrier joins r²SCAN's Fermi level to the bulk's HSE06 band edges through the electrostatic potential in that middle, with spin–orbit coupling in the valence edge. It is the named face's, and the interface energy is the mean of that face's and the opposite one's. The interface energy is against the bulk semiconductor and the strained contact, whose strain energy is the learned potential's, at the chemical potentials given, which are in the middle of any range that is left free, and against the pure element for any added atoms. That with no reservoir has each cell at the potentials that favour it least, of those that the two crystals allow. A relaxation has settled once its forces are under 0.12 eV/Å and the next step promises under 0.03 eV, or once they are under 0.35 eV/Å and two steps have gained under 0.03 eV.", "check_against_measurements": {"summary": "This method failed its comparison with measurements on such contacts. Against 8 published barriers of cleanly laid or reacted contacts on bare 6H-SiC, it was 0.39 eV off (root mean square), and 0.18 eV too high on average. Seven more, on oxygen-covered 3C-SiC, were 0.71 eV too low. Over all 15, the difference between two contacts was 0.51 eV off, which is worse than the 0.41 eV of predicting none, and had the right sign in only 12 of 23 pairs that differ by 0.2 eV or more. Most compounds, and interface energies, are unchecked. The calculated gaps are 0.11 to 0.14 eV under the measured ones in Hara's thesis (Kyoto University). So these values are this method's, and aren't known to be a real contact's.", "properties": {}}, "notes": ["with one cell, the barrier is that of the arrangement found, and another search could give a different one", "on this polar face the barrier is rough, as the potential's slope in the semiconductor's middle is followed in a straight line to the face", "every interface is clean and at 0 K; the search lets the outer 3 to 4 Å of each crystal mix, which for a reactive metal can take up most or all of the contact, as that may be only 11 Å thick", "the search is short and can miss the lowest arrangement, and the barriers have no image lowering or band bending", "the k-mesh is shifted to leave out the zone's centre, so states at a band's very edge aren't sampled; a negative barrier means that the Fermi level lies in the band, and its size is rough", "VASP supplied the band edges' small steps from the k-mesh to the true extrema, and the spin–orbit shift", "the search could add or remove outer atoms, so the element that meets the contact needn't be the one that usually ends this face"], "electron_barrier_eV": 1.46, "hole_barrier_eV": 1.68, "hse06_band_gap_eV": 3.14, "interface_energy_J_per_m2": 0.72, "interface_energy_with_no_reservoir_J_per_m2": 1.27, "values_are": "means over the cells", "cells_without_a_result": 0, "barrier_standard_error_eV": 0.27, "barrier_standard_error_is": "from the 0.27 eV by which such a contact's cells usually scatter", "chemical_potentials_against_the_elements_eV": {"Si": -0.36, "C": -0.36, "Pt": -0.38, "Te": -0.38}, "cells": [{"contact_face": "(0001)", "contact_strains_percent": [2.3, 2.3], "area_angstrom2": 57.4, "formula": "C56Pt19Si64Te16", "electron_barrier_eV": 1.46, "hole_barrier_eV": 1.68, "interface_energy_J_per_m2": 0.72, "rough_electron_barrier_at_the_opposite_face_eV": 1.74, "k_mesh": [4, 4, 1], "largest_force_eV_per_angstrom": 0.092, "relaxation_settled": true, "thickest_mixed_layer_angstrom": 0.5, "contact_atoms": 35, "contact_atoms_over_3.6_angstrom_from_the_semiconductors": 18, "structure_from_the_learned_potential": {"lattice_angstrom": [[6.152, 5.327, 0.0], [-7.689, 2.664, 0.0], [-0.442, -1.07, 37.561]], "species": ["Te", "Te", "Te", "Te", "Si", "Pt", "Pt", "Pt", "Pt", "Pt", "Pt", "Pt", "Si", "Si", "Si", "Si", "Si", "Si", "Si", "C", "C", "C", "C", "C", "C", "C", "Si", "Si", "Si", "Si", "Si", "Si", "Si", "C", "C", "C", "C", "C", "C", "C", "Si", "Si", "Si", "Si", "Si", "Si", "Si", "C", "C", "C", "C", "C", "C", "C", "Si", "Si", "Si", "Si", "Si", "Si", "Si", "C", "C", "C", "C", "C", "C", "C", "Si", "Si", "Si", "Si", "Si", "Si", "Si", "C", "C", "C", "C", "C", "C", "C", "Si", "Si", "Si", "Si", "Si", "Si", "Si", "C", "C", "C", "C", "C", "C", "C", "Si", "Si", "Si", "Si", "Si", "Si", "Si", "C", "C", "C", "C", "C", "C", "C", "Si", "Si", "Si", "Si", "Si", "Si", "Si", "C", "C", "C", "C", "C", "C", "C", "Si", "Si", "Si", "Si", "Si", "Si", "Si", "Pt", "Pt", "Pt", "Pt", "Te", "Te", "Te", "Te", "Te", "Te", "Te", "Te", "Pt", "Pt", "Pt", "Pt", "Pt", "Pt", "Pt", "Pt", "Te", "Te", "Te", "Te"], "cartesian_positions_angstrom": [[-3.088, 6.182, -15.152], [0.276, 3.838, -15.041], [1.241, 1.146, -15.056], [-3.099, 1.778, -13.748], [-1.561, 6.224, -13.125], [0.532, 5.342, -12.731], [-1.18, 3.146, -12.726], [1.578, 2.717, -12.72], [-0.198, 0.489, -12.711], [3.382, 4.78, -12.729], [-5.214, 2.76, -12.697], [-3.383, 4.869, -12.632], [-1.526, 2.702, -10.436], [3.101, 5.292, -10.439], [-0.025, 0.046, -10.418], [0.038, 5.335, -10.414], [1.553, 2.676, -10.402], [-4.642, 2.666, -10.414], [-3.105, 5.286, -10.381], [-1.539, 6.221, -9.828], [1.57, 6.214, -9.778], [-1.557, 0.917, -9.774], [0.011, 3.57, -9.744], [-3.089, 3.523, -9.747], [-6.166, 3.56, -9.739], [3.085, 3.546, -9.717], [-1.537, 6.22, -7.907], [-1.544, 0.9, -7.883], [1.548, 6.216, -7.88], [0.002, 3.56, -7.868], [-3.081, 3.544, -7.867], [-6.156, 3.557, -7.864], [3.078, 3.554, -7.853], [0.001, 7.1, -7.262], [-1.543, 4.448, -7.258], [4.622, 4.448, -7.257], [-0.006, 1.782, -7.245], [1.539, 4.446, -7.239], [-3.077, 1.776, -7.238], [-4.615, 4.438, -7.237], [-0.002, 1.779, -5.355], [1.538, 4.444, -5.352], [-4.614, 4.44, -5.351], [4.619, 4.443, -5.36], [-3.076, 1.776, -5.351], [-1.539, 4.445, -5.361], [-0.001, 7.102, -5.362], [-6.154, 3.552, -4.72], [3.078, 3.554, -4.72], [-3.074, 3.554, -4.718], [-1.537, 6.218, -4.721], [-1.538, 0.889, -4.717], [-0.002, 3.555, -4.72], [1.536, 6.218, -4.717], [-6.152, 3.552, -2.832], [3.076, 3.552, -2.832], [-3.076, 3.552, -2.832], [-1.538, 6.215, -2.832], [-1.538, 0.888, -2.832], [0.0, 3.552, -2.832], [1.538, 6.215, -2.832], [-4.614, 2.664, -2.209], [-3.076, 5.327, -2.209], [-1.538, 2.664, -2.209], [0.0, 5.327, -2.209], [0.0, 0.0, -2.209], [1.538, 2.664, -2.209], [3.076, 5.327, -2.209], [-4.614, 2.664, -0.315], [-3.076, 5.327, -0.315], [-1.538, 2.664, -0.315], [0.0, 5.327, -0.315], [0.0, 0.0, -0.315], [1.538, 2.664, -0.315], [3.076, 5.327, -0.315], [-6.152, 3.552, 0.315], [3.076, 3.552, 0.315], [-3.076, 3.552, 0.315], [-1.538, 6.215, 0.315], [-1.538, 0.888, 0.315], [0.0, 3.552, 0.315], [1.538, 6.215, 0.315], [-6.152, 3.552, 2.203], [3.076, 3.552, 2.203], [-3.076, 3.552, 2.203], [-1.538, 6.215, 2.203], [-1.538, 0.888, 2.203], [0.0, 3.552, 2.203], [1.538, 6.215, 2.203], [0.0, 1.776, 2.826], [1.538, 4.44, 2.826], [-4.614, 4.44, 2.826], [4.614, 4.44, 2.826], [-3.076, 1.776, 2.826], [-1.538, 4.44, 2.826], [0.0, 7.103, 2.826], [0.015, 1.783, 4.729], [1.524, 4.448, 4.729], [-4.607, 4.43, 4.722], [4.614, 4.439, 4.695], [-3.087, 1.775, 4.722], [-1.539, 4.422, 4.729], [0.005, 7.113, 4.722], [-6.134, 3.56, 5.392], [3.067, 3.549, 5.304], [-3.077, 3.531, 5.392], [-1.532, 6.207, 5.304], [-1.536, 0.895, 5.303], [0.0, 3.551, 5.403], [1.522, 6.226, 5.392], [-1.539, 0.894, 7.162], [3.068, 3.545, 7.164], [-1.531, 6.208, 7.163], [-6.133, 3.563, 7.313], [-3.074, 3.526, 7.314], [1.517, 6.222, 7.314], [-0.001, 3.549, 7.324], [-1.542, 7.976, 7.75], [3.09, 5.327, 7.752], [-3.085, 5.335, 7.754], [-1.534, 2.623, 7.943], [-0.035, 5.34, 7.944], [1.567, 2.684, 7.943], [-4.614, 2.662, 8.028], [5.78, 5.344, 9.572], [3.243, 4.995, 9.578], [-2.872, 5.636, 9.577], [-0.548, 5.376, 9.816], [-1.304, 2.162, 9.816], [1.849, 3.112, 9.815], [-4.612, 2.665, 9.977], [-0.422, 7.332, 11.168], [-3.062, 1.297, 11.169], [-4.212, 4.695, 11.171], [-0.004, 3.552, 11.185], [4.602, 4.449, 12.497], [-2.313, 3.419, 12.719], [1.029, 5.621, 12.72], [1.268, 1.622, 12.723], [-1.523, 5.334, 15.491], [2.32, 3.984, 15.484], [-4.608, 2.653, 15.476], [-0.769, 1.327, 15.489], [-3.834, 4.866, 16.665], [0.011, 3.55, 16.675], [-0.76, 7.555, 16.684], [3.075, 6.205, 16.68], [0.78, 5.775, 18.146], [4.61, 4.41, 18.122], [-2.307, 3.104, 18.125], [1.564, 1.779, 18.134], [-1.526, 5.32, 19.307], [2.312, 3.992, 19.323], [-4.602, 2.666, 19.33], [-0.768, 1.317, 19.248]]}, "structure_relaxed_in_r2scan": {"lattice_angstrom": [[6.152, 5.327, 0.0], [-7.689, 2.664, 0.0], [0.033, -1.776, 37.736]], "species": ["Te", "Te", "Te", "Te", "Si", "Pt", "Pt", "Pt", "Pt", "Pt", "Pt", "Pt", "Si", "Si", "Si", "Si", "Si", "Si", "Si", "C", "C", "C", "C", "C", "C", "C", "Si", "Si", "Si", "Si", "Si", "Si", "Si", "C", "C", "C", "C", "C", "C", "C", "Si", "Si", "Si", "Si", "Si", "Si", "Si", "C", "C", "C", "C", "C", "C", "C", "Si", "Si", "Si", "Si", "Si", "Si", "Si", "C", "C", "C", "C", "C", "C", "C", "Si", "Si", "Si", "Si", "Si", "Si", "Si", "C", "C", "C", "C", "C", "C", "C", "Si", "Si", "Si", "Si", "Si", "Si", "Si", "C", "C", "C", "C", "C", "C", "C", "Si", "Si", "Si", "Si", "Si", "Si", "Si", "C", "C", "C", "C", "C", "C", "C", "Si", "Si", "Si", "Si", "Si", "Si", "Si", "C", "C", "C", "C", "C", "C", "C", "Si", "Si", "Si", "Si", "Si", "Si", "Si", "Pt", "Pt", "Pt", "Pt", "Te", "Te", "Te", "Te", "Te", "Te", "Te", "Te", "Pt", "Pt", "Pt", "Pt", "Pt", "Pt", "Pt", "Pt", "Te", "Te", "Te", "Te"], "cartesian_positions_angstrom": [[-3.024, 6.103, -15.242], [0.089, 3.813, -15.082], [1.128, 1.21, -15.144], [-3.141, 1.773, -13.618], [-1.571, 6.202, -13.099], [0.548, 5.336, -12.727], [-1.173, 3.097, -12.704], [1.557, 2.698, -12.729], [-0.178, 0.469, -12.739], [3.364, 4.755, -12.7], [-5.254, 2.765, -12.637], [-3.374, 4.88, -12.639], [-1.528, 2.689, -10.42], [3.101, 5.285, -10.419], [-0.026, 0.04, -10.431], [0.03, 5.336, -10.407], [1.552, 2.675, -10.407], [-4.64, 2.659, -10.378], [-3.105, 5.291, -10.389], [-1.54, 6.221, -9.833], [1.567, 6.208, -9.776], [-1.554, 0.908, -9.773], [0.012, 3.569, -9.753], [-3.086, 3.522, -9.752], [-6.169, 3.559, -9.746], [3.079, 3.539, -9.718], [-1.538, 6.218, -7.907], [-1.544, 0.895, -7.881], [1.55, 6.209, -7.872], [0.003, 3.558, -7.868], [-3.081, 3.54, -7.866], [-6.157, 3.554, -7.863], [3.077, 3.547, -7.852], [0.001, 7.097, -7.261], [-1.542, 4.445, -7.259], [4.621, 4.443, -7.255], [-0.006, 1.779, -7.245], [1.54, 4.441, -7.234], [-3.076, 1.772, -7.234], [-4.614, 4.433, -7.235], [-0.003, 1.777, -5.352], [1.538, 4.44, -5.347], [-4.614, 4.437, -5.348], [4.618, 4.44, -5.357], [-3.076, 1.773, -5.347], [-1.54, 4.443, -5.358], [-0.001, 7.1, -5.359], [-6.154, 3.55, -4.721], [3.078, 3.552, -4.72], [-3.075, 3.551, -4.719], [-1.537, 6.215, -4.722], [-1.538, 0.886, -4.718], [-0.002, 3.553, -4.72], [1.536, 6.216, -4.717], [-6.152, 3.552, -2.832], [3.076, 3.552, -2.832], [-3.076, 3.552, -2.832], [-1.538, 6.215, -2.832], [-1.538, 0.888, -2.832], [0.0, 3.552, -2.832], [1.538, 6.215, -2.832], [-4.614, 2.664, -2.209], [-3.076, 5.327, -2.209], [-1.538, 2.664, -2.209], [0.0, 5.327, -2.209], [0.0, 0.0, -2.209], [1.538, 2.664, -2.209], [3.076, 5.327, -2.209], [-4.614, 2.664, -0.315], [-3.076, 5.327, -0.315], [-1.538, 2.664, -0.315], [0.0, 5.327, -0.315], [0.0, 0.0, -0.315], [1.538, 2.664, -0.315], [3.076, 5.327, -0.315], [-6.152, 3.552, 0.315], [3.076, 3.552, 0.315], [-3.076, 3.552, 0.315], [-1.538, 6.215, 0.315], [-1.538, 0.888, 0.315], [0.0, 3.552, 0.315], [1.538, 6.215, 0.315], [-6.152, 3.552, 2.203], [3.076, 3.552, 2.203], [-3.076, 3.552, 2.203], [-1.538, 6.215, 2.203], [-1.538, 0.888, 2.203], [0.0, 3.552, 2.203], [1.538, 6.215, 2.203], [0.0, 1.776, 2.826], [1.538, 4.44, 2.826], [-4.614, 4.44, 2.826], [4.614, 4.44, 2.826], [-3.076, 1.776, 2.826], [-1.538, 4.44, 2.826], [0.0, 7.103, 2.826], [0.009, 1.784, 4.723], [1.527, 4.447, 4.724], [-4.61, 4.435, 4.722], [4.615, 4.441, 4.701], [-3.086, 1.775, 4.722], [-1.537, 4.426, 4.726], [0.004, 7.113, 4.721], [-6.144, 3.563, 5.38], [3.069, 3.554, 5.312], [-3.076, 3.538, 5.382], [-1.532, 6.21, 5.309], [-1.536, 0.895, 5.31], [0.002, 3.552, 5.39], [1.525, 6.222, 5.384], [-1.535, 0.897, 7.17], [3.07, 3.559, 7.172], [-1.53, 6.212, 7.169], [-6.153, 3.574, 7.289], [-3.069, 3.537, 7.296], [1.516, 6.213, 7.298], [0.005, 3.548, 7.306], [-1.551, 7.976, 7.777], [3.097, 5.337, 7.785], [-3.087, 5.347, 7.761], [-1.524, 2.629, 7.926], [-0.036, 5.328, 7.929], [1.572, 2.695, 7.936], [-4.63, 2.666, 7.952], [5.813, 5.346, 9.622], [3.22, 5.066, 9.634], [-2.864, 5.582, 9.589], [-0.534, 5.303, 9.802], [-1.321, 2.185, 9.798], [1.866, 3.116, 9.813], [-4.721, 2.698, 9.835], [-0.338, 7.215, 11.162], [-3.177, 1.526, 11.088], [-4.259, 4.588, 11.116], [0.037, 3.496, 11.197], [4.99, 3.712, 12.694], [-2.18, 3.5, 12.844], [1.242, 5.572, 12.758], [1.248, 1.524, 12.762], [-1.427, 5.214, 15.808], [2.382, 3.865, 15.7], [-4.541, 2.538, 15.706], [-0.672, 1.198, 15.721], [-3.756, 4.76, 16.906], [0.109, 3.418, 16.927], [-0.663, 7.439, 16.935], [3.168, 6.096, 16.891], [0.895, 5.647, 18.392], [4.71, 4.312, 18.35], [-2.199, 2.99, 18.343], [1.687, 1.67, 18.374], [-1.434, 5.209, 19.538], [2.439, 3.874, 19.567], [-4.49, 2.555, 19.537], [-0.637, 1.227, 19.448]]}}], "notes_on_the_results": {"notes": ["the search could add or remove atoms at the chemical potentials given, as if from a reservoir, and the interface energy includes what that gained; had the two crystals been their only source, with pure elements left over, the same cells would give 1.27 J/m², or less if those elements reacted in turn"]}, "run_times": ["structure search with the learned potential PET-MAD, 2 runs (155 to 165 atoms): 792 to 887 s each on 16 vCPUs (AMD EPYC).", "r²SCAN relaxation in our DFT code (155 atoms): 366 s on 16 vCPUs (AMD EPYC).", "r²SCAN single point in our DFT code (155 atoms): 511 s on 16 vCPUs (Intel Xeon)."]}